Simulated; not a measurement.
{"step": "CH3CH2OH* → CH2CH2OH* + H*", "covered_by": "F*, 10 in the cell, or 9.9 a nm²", "face": "Rh(111)", "about": "Part of a network of reactions for the thermal atomic layer deposition of Rh on itself. The slab was cut from the crystal at rev-vdW-DF2's lattice (a = 3.811 Å), and is 6.6 Å thick, with its lowest 50% of atoms held. In rev-vdW-DF2's tests of this slab with Cl, CO and an adatom, a finer k-mesh than the energies' moved an energy of adsorption by up to 0.01 eV (0.6%), a wider cell (where the site was the same) by 0.04 eV (2.1%), and more held layers by 0.06 eV (3.0%), where the percentages are of those energies' mean size. The clean slab has no moment in rev-vdW-DF2, but r²SCAN+rVV10 has a magnetic state that is 3 meV an atom lower, which isn't used.", "method": "Plane-wave PAW DFT in our DFT code. rev-vdW-DF2 made the structures and vibrations, from starts that learned potentials proposed, and r²SCAN+rVV10, optB88-vdW and RPBE are single points on those structures. optB88-vdW is close kin to rev-vdW-DF2, so their agreement shows little. RPBE has no dispersion, so it binds large fragments too weakly, to the slab and to each other. A star marks what is adsorbed. Energies are electronic, with no zero-point energy unless they say so. PET-MAD ran with D3 dispersion. The slab is Rh64, with its lowest 32 atoms held, in a cell of 1.01 nm² by 25 Å, with a dipole correction. Its k-mesh is 2×2 shifted for structures and 3×3 shifted for energies, which are extrapolated from a Gaussian smearing of 0.2 eV. Each energy had a search for lower electronic states. rev-vdW-DF2's also tested for a magnet, and the other methods have spin only where it found one. In a bond or a structure the slab's atoms are marked (s) and the layer's (l), and z is from the slab's highest atom under the layer alone. Atoms count as bonded within 1.22 times the sum of their covalent radii plus 0.1 Å, and hollows of different stacking aren't told apart. Wavenumbers are with the slab held still, so by the reduced mass the stretch of a bond to one of its atoms is too low, by up to about half where that atom is much the lighter. The layer is held still too, so the stretch of a heavy atom's bond to one of its light atoms can be several times too low. The layer's copies are spectators, and whatever the equation names is added to them. Every structure has that same count, which stay whole on the slab but are arranged anew, and its energy is taken against the layer alone, as its own search arranged it, which needn't be the lowest way. What is added can squeeze the spectators into the rest of a small cell, which can cost more than on a wide face at this coverage. Only a metal atom that is added, bare or in a complex, may bond to spectators, and not if one of its ligands is their like. Any other bond to one counts as another species, and so as another step. Whether such a layer would form, or last at a process's temperature, isn't tested here. Each reactant and product is at its lowest found, in a cell of its own with the whole layer.", "the_layer_alone_in_rev-vdW-DF2": {"copies_by_their_bonds": {"F to 2 Rh": 4, "F to 1 Rh": 3, "F to 3 Rh": 3}}, "search": "The learned potential PET-MAD began 18 scans and 40 guesses with the bonds half made, tried tops in 64 further arrangements of the spectators, and refined the lowest. DFT tried 3 of its lowest paths, and a lower one may exist. Moves between sites, of the spectators too, are taken to be faster than the step.", "known_errors": ["Against 15 barriers of small molecules on Ru, Rh, Ir and NiAl, derived from measurements (three are those of functionals that match molecular beams, one of them RPBE), the mean absolute error was 0.41 eV (46% of the mean size) in rev-vdW-DF2, 0.50 (55%) in r²SCAN+rVV10, 0.35 (39%) in optB88-vdW and 0.16 (18%) in RPBE. On average rev-vdW-DF2 put the 7 from the gas 0.56 eV (77%) too low, the 5 splittings on the surface 0.29 eV (31%) too low and the 3 recombinations 0.28 eV (22%) too high. In rev-vdW-DF2, 29 differences between them of over 0.2 eV (0.87 on average) were 58% off, and 86% had the right sign. So rev-vdW-DF2 missed our pass mark (0.2 eV and 25%, with differences under 50% off and 85% right in sign). RPBE met it. Trends between faces are barely tested. No measured case had a halogen, a precursor or a large ligand, or was on Mo or a silicide.", "That check is of clean faces. Among spectators only two values were checked, water's binding among O on Ru and CO's barrier to burning among O on Rh (with 0.44 of a layer, against the measured 0.5), and the mean absolute error was 0.18 eV (20% of the mean size) in rev-vdW-DF2, 0.33 (37%) in r²SCAN+rVV10, 0.18 (21%) in optB88-vdW and 0.27 (30%) in RPBE. These are too few for a pass.", "A lower arrangement may exist. A fragment that is no step's reactant has seldom had such a start.", "Of 161 random states and tops on covered faces, a search twice as long from another seed found one lower by over 0.1 eV for 29 (18%), by 1.12 eV at most, and only a higher one for 25. It found one for 1 of the 2 that had none.", "In 14 random cases with no spin in the narrower cells, VASP's r²SCAN+rVV10 gave the saddles' heights over their two ends within 0.008 eV of this program's on average (1.0% of their mean size), and 0.04 eV at worst."], "outcome": "The top is a saddle that was converged on DFT's forces, with a negative curvature along its mode. DFT relaxations from its two sides gave the structures before and after it. Those could stop at 0.05 eV/Å, so either may be a shelf and no true minimum.", "top_above_the_reactants_eV": {"covered": {"rev-vdW-DF2": 0.85, "r²SCAN+rVV10": 0.73, "optB88-vdW": 0.96, "RPBE": 1.46, "range": "0.73 eV, 73% of their mean size (0.23 eV without RPBE)"}, "clean": {"rev-vdW-DF2": 0.64, "r²SCAN+rVV10": 0.59, "optB88-vdW": 0.74, "RPBE": 0.91}}, "top_above_the_free_molecule_eV": {"covered": {"rev-vdW-DF2": -0.83, "r²SCAN+rVV10": -1.09, "optB88-vdW": -0.81, "RPBE": 0.68, "range": "1.77 eV, 208% of their mean size (0.28 eV without RPBE)", "signs": "differ, but only by RPBE's"}, "clean": {"rev-vdW-DF2": -0.12, "r²SCAN+rVV10": -0.36, "optB88-vdW": -0.07, "RPBE": 0.96}}, "top_above_the_products_eV": {"covered": {"rev-vdW-DF2": 0.32, "r²SCAN+rVV10": 0.27, "optB88-vdW": 0.32, "RPBE": 0.31, "range": "0.05 eV, 16% of their mean size (0.05 eV without RPBE)"}, "clean": {"rev-vdW-DF2": 0.68, "r²SCAN+rVV10": 0.74, "optB88-vdW": 0.7, "RPBE": 0.63}}, "reaction_energy_eV": {"covered": {"rev-vdW-DF2": 0.53, "r²SCAN+rVV10": 0.46, "optB88-vdW": 0.64, "RPBE": 1.14, "range": "0.68 eV, 98% of their mean size (0.18 eV without RPBE)", "signs": "agree"}, "clean": {"rev-vdW-DF2": -0.04, "r²SCAN+rVV10": -0.15, "optB88-vdW": 0.05, "RPBE": 0.28}}, "rise_of_the_top_from_the_clean_face_eV": {"rev-vdW-DF2": -0.71, "r²SCAN+rVV10": -0.73, "optB88-vdW": -0.74, "RPBE": -0.28, "range": "0.46 eV, 75% of their mean size (0.03 eV without RPBE)", "signs": "agree"}, "rates": {"about": "By transition-state theory, at kT/h over the highest in free energy of the top and the two sides, with no tunnelling, diffusion or count of equivalent paths. Where two fragments meet, a constant is per site, and is to be multiplied by both coverages. The adsorbate's atoms vibrate harmonically on a rigid slab, with imaginary modes and those under 50 cm⁻¹ raised to that, which understates the entropy of what is loosely bound. They leave out the layer's own vibrations and the entropy of its arrangements.", "°C": [200, 300, 400], "forward": {"rev-vdW-DF2_zero_point_change_to_the_top_eV": -0.16, "rev-vdW-DF2_prefactor_over_the_top_at_300_°C_per_s": "4.7e+11", "log10_rate_constant_per_s": {"rev-vdW-DF2": [4.4, 5.7, 6.6], "r²SCAN+rVV10": [5.6, 6.7, 7.5], "optB88-vdW": [3.1, 4.6, 5.7], "RPBE": [-2.1, 0.3, 2.0], "range": [7.7, 6.4, 5.5], "range_without_RPBE": [2.5, 2.1, 1.8]}}, "backward": {"rev-vdW-DF2_zero_point_change_to_the_top_eV": -0.01, "rev-vdW-DF2_prefactor_over_the_top_at_300_°C_per_s": "8.9e+12", "log10_rate_constant_per_s": {"rev-vdW-DF2": [9.6, 10.2, 10.7], "r²SCAN+rVV10": [10.1, 10.7, 11.0], "optB88-vdW": [9.6, 10.2, 10.7], "RPBE": [9.7, 10.3, 10.7], "range": [0.5, 0.5, 0.3], "range_without_RPBE": [0.5, 0.5, 0.3]}}, "from_the_gas": {"about": "Of an ideal gas that is trapped at every collision, and then either leaves or takes this step, on 15 sites a nm². It assumes a free way to where the path begins, which may be a ready hole in the layer, so the real chance may be orders of magnitude lower.", "collisions_per_site_and_s_at_10_Pa": [12000.0, 11000.0, 10000.0], "log10_chance_per_collision_if_the_way_in_is_free": {"rev-vdW-DF2": [0.0, 0.0, 0.0], "r²SCAN+rVV10": [0.0, 0.0, 0.0], "optB88-vdW": [0.0, 0.0, 0.0], "RPBE": [-11.9, -10.7, -9.9], "range": [11.9, 10.7, 9.9], "range_without_RPBE": [0.0, 0.0, 0.0]}}}, "in_rev-vdW-DF2": {"apart": {"CH3CH2OH*": "O to 1 Rh", "CH2CH2OH*": "C to 1 Rh; O to 1 Rh", "H*": "H to 3 Rh"}, "along_the_path": {"before": {"eV_against_the_top_on_the_structures_mesh": -0.7, "parting_C1–H4_Å": 1.13, "bonded": "O to 1 Rh"}, "top": {"eV_against_the_top_on_the_structures_mesh": 0.0, "parting_C1–H4_Å": 1.69, "bonded": "C to 1 Rh; H to 2 Rh; O to 1 Rh"}, "after": {"eV_against_the_top_on_the_structures_mesh": -0.09, "parting_C1–H4_Å": 2.19, "bonded": "C to 1 Rh; H to 3 Rh; O to 1 Rh"}}, "at_the_top": {"bonds_to_the_slab_Å": {"C1–Rh(s)": [2.23], "H4–Rh(s)": [1.66, 1.86], "O8–Rh(s)": [2.09]}, "own_bonds_Å": {"C1–H2": 1.1, "C1–H3": 1.1, "C1–C5": 1.51, "C5–H6": 1.11, "C5–H7": 1.1, "C5–O8": 1.45, "O8–H9": 1.01}, "bader_charge_e": 0.32, "bader_charges_e": {"C1": -0.14, "H2": 0.11, "H3": 0.13, "H4": 0.01, "C5": 0.44, "H6": 0.07, "H7": 0.09, "O8": -1.03, "H9": 0.65}, "work_function_eV": {"the_layer_alone": 7.8, "with_it": 6.74}, "wavenumbers_cm-1": "507i 130 170 194 303 338 380 424 513 773 834 870 917 1015 1098 1115 1190 1235 1353 1376 1443 1626 2918 2946 2964 2992 3044", "to_the_nearest_spectators_Å": ["H9–F(l) 1.60", "H2–F(l) 2.15", "H3–F(l) 2.40"], "structure_Å": "C1 0.00 0.00 2.27; H2 0.22 -1.08 2.35; H3 0.81 0.59 2.72; H4 -0.06 1.22 1.10; C5 -1.35 0.37 2.83; H6 -1.43 -0.02 3.86; H7 -1.54 1.46 2.84; O8 -2.38 -0.29 2.05; H9 -3.34 -0.07 2.31; Rh(s) 0.29 -0.03 0.06; Rh(s) -1.03 2.32 -0.03; Rh(s) -2.37 -0.05 -0.03; F(l) -4.89 -0.17 1.95; F(l) 0.32 -3.07 1.54; F(l) 1.72 2.65 1.89"}}, "doubts": ["The barrier to getting through the layer from the gas has no estimate here, and may be what limits this step."], "run_times": ["a search for a fragment's layers with the learned potential PET-MAD (88 atoms): 1,709 s on 16 vCPUs (AMD EPYC).", "anneals by molecular dynamics, and relaxations with a learned potential, and not DFT (74 atoms): 104 s on one shared H100.", "relaxations with a learned potential, and not DFT (74 atoms): 1 s on one shared H100.", "rev-vdW-DF2 relaxation of a slab in our DFT code, 4 runs (74 atoms): 43 to 80 s each on 16 vCPUs (AMD EPYC).", "rev-vdW-DF2 single point on a slab in our DFT code, with a search for lower electronic states, 4 runs (74 to 83 atoms): 21 to 682 s each on 16 vCPUs (AMD EPYC, Intel Xeon).", "a search for a fragment's poses with the learned potential PET-MAD (73 atoms): 533 s on 16 vCPUs (AMD EPYC).", "a search for a step's saddles with the learned potential PET-MAD, 2 runs (73 to 83 atoms): 588 to 1,517 s each on 16 vCPUs (AMD EPYC, Intel Xeon).", "a search for a fragment's poses among spectators with the learned potential PET-MAD (83 atoms): 293 s on 16 vCPUs (AMD EPYC).", "rev-vdW-DF2 search for a saddle and its ends in our DFT code, with the learned potential PET-MAD choosing the steps (83 atoms): 704 s on 16 vCPUs (AMD EPYC).", "r²SCAN+rVV10 single point on a slab in our DFT code, with a search for lower electronic states, 2 runs (74 to 83 atoms): 167 to 402 s each on 16 vCPUs (AMD EPYC, Intel Xeon).", "optB88-vdW single point on a slab in our DFT code, with a search for lower electronic states, 2 runs (74 to 83 atoms): 75 to 104 s each on 16 vCPUs (AMD EPYC, Intel Xeon).", "RPBE single point on a slab in our DFT code, with a search for lower electronic states, 2 runs (74 to 83 atoms): 80 to 83 s each on 16 vCPUs (Intel Xeon).", "rev-vdW-DF2 force constants of an adsorbate by finite differences in our DFT code, 2 runs (83 atoms): 347 to 668 s each on 16 vCPUs (AMD EPYC, Intel Xeon)."]}